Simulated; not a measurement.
{"formula": "HfSe2S", "space_group": "P2_1/m", "property": "band gap under pressure", "method": {"name": "r²SCAN+rVV10, from cells of slightly less and more volume with the shape and atoms relaxed, at 0 K", "program": "dft", "known_error": "In our tests of r²SCAN on nine mostly stiff crystals without moments, the gap's dE/d ln V was on average 1.0 eV from the measured one and its dE/dP 7 meV per GPa, though a soft crystal's error per GPa can be many times that."}, "notes": ["Its molecules, chains or layers are only weakly bound to one another, so the modulus, and any slope per GPa, is rough.", "The slopes leave out spin–orbit coupling, which can change them."], "caution": "Some of these results are doubtful; see the notes after them.", "values": {"gap_slope_with_pressure_meV_per_GPa": -91.4, "gap_slope_with_log_volume_eV": 3.41, "least_direct_gap_slope_with_log_volume_eV": 4.09, "hydrostatic_bulk_modulus_GPa": 37.3}, "structure": {"cell": {"a": 5.252, "b": 3.671, "c": 9.333, "beta": 97.67}, "sites": [["Hf", "2e", 0.2165, 0.25, 0.3534], ["Se", "2e", 0.0535, 0.25, 0.8219], ["Se", "2e", 0.6078, 0.25, 0.8287], ["S", "2e", 0.7377, 0.25, 0.4511]], "relaxed_in": "r²SCAN+rVV10", "starting_structure": "a calculated one from the Open Quantum Materials Database"}, "ground_state": {"method": "r²SCAN+rVV10", "program": "dft", "energy_above_hull_meV_per_atom": 0, "band_gap_eV": 0.59, "band_gap_with_spin_orbit_eV": 0.57, "magnetic_order": "none"}, "notes_on_the_results": {"notes": ["With 2% less and more volume (steps of 0.02 in ln V), and the shape and atoms relaxed, the pressure changes by +0.83 and −0.66 GPa, which is a bulk modulus of 37.3 GPa. Each 1% of volume changes a by 0.25%, b by 0.13% and c by 0.62%, and the angles too.", "The r²SCAN+rVV10 gap changes by −65 meV when squeezed and by +71 meV when stretched, so dE/d ln V is 3.41 eV and dE/dP is −91.4 meV per GPa.", "The least direct gap changes by −82 meV when squeezed and by +82 meV when stretched, so its dE/d ln V is 4.09 eV and its dE/dP is −109.4 meV per GPa.", "Its elastic constants didn't settle whether the structure is mechanically stable, and these results are for it with its symmetry kept.", "The remaining notes are on the crystal's structure and ground state.", "At its size, the gap in r²SCAN+rVV10 is typically 20 to 40% too narrow, by our tests, and can be under half the real one."]}, "run_times": {"this_property": ["r²SCAN+rVV10 relaxation in a fixed cell, 7 runs (8 atoms, 210 k-points): from 9 s (1 step) to 17 s (5 steps) on 16 vCPUs (AMD EPYC), summing to 95 s.", "r²SCAN+rVV10 single point with band energies, 2 runs (8 atoms, bands at 56 k-points): 12 s (126 k-points) and 19 s (144 k-points) on 4 vCPUs (AMD EPYC).", "r²SCAN+rVV10 single point with band energies (8 atoms, 126 k-points, bands at 73 k-points): 7 s on 16 vCPUs (AMD EPYC).", "Together these used 29 vCPU-minutes."]}}